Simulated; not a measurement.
{"formula": "Mo2SeS3", "space_group": "P3m1", "property": "shifts of the vibrations at Γ with pressure", "method": {"name": "harmonic modes at Γ, from force constants by displacements in r²SCAN+rVV10, in cells with 2% less and more volume, with the shape and atoms relaxed", "program": "The DFT code, with our own scripts for the modes and their slopes", "known_error": "In our tests on 14 insulators without moments, half of 62 measured slopes, all under 10 cm⁻¹ per GPa, were met within 0.4, and nine in ten within 1.1."}, "notes": ["A Grüneisen parameter is −d ln ν/d ln V, and a slope is that times the frequency over the bulk modulus, both at zero pressure and 0 K.", "Under 50 cm⁻¹ neither a Grüneisen parameter nor a slope counts as a value, since a small error in the forces can change them much.", "In our tests, two codes' Grüneisen parameters differed by up to 0.15 for lines above 170 cm⁻¹, and mostly by up to 0.4 for those from 90 to 150, and none under 90 was compared. For a line near 90 cm⁻¹ that pressure softens fast, they were −5.9 and −4.4.", "Polar modes are taken at their transverse frequencies."], "caution": "The crystal's structure or ground state is in some doubt; see the notes after the results.", "values": {"highest_mode_slope_cm-1_per_GPa": 2.6, "highest_mode_gruneisen_parameter": 0.23, "least_gruneisen_parameter_of_modes_from_50_cm-1": 0.23, "modes": [{"frequency_cm-1": 29, "symmetry": "E", "allowed_in": "Raman and infrared", "gruneisen_parameter": null, "slope_cm-1_per_GPa": null, "kinetic_energy_and_motion": "Mo 54%, S 29%, Se 17%"}, {"frequency_cm-1": 52, "symmetry": "A1", "allowed_in": "Raman and infrared", "gruneisen_parameter": 8.3, "slope_cm-1_per_GPa": 10.5, "kinetic_energy_and_motion": "Mo 55%, S 28%, Se 17%"}, {"frequency_cm-1": 209, "symmetry": "E", "allowed_in": "Raman and infrared", "gruneisen_parameter": 0.23, "slope_cm-1_per_GPa": 1.2, "kinetic_energy_and_motion": "Se 58%, S 27%, Mo 15%; stretches Mo–Se"}, {"frequency_cm-1": 282, "symmetry": "E", "allowed_in": "Raman and infrared", "gruneisen_parameter": 0.28, "slope_cm-1_per_GPa": 1.9, "kinetic_energy_and_motion": "S 100%"}, {"frequency_cm-1": 296, "symmetry": "A1", "allowed_in": "Raman and infrared", "gruneisen_parameter": 0.27, "slope_cm-1_per_GPa": 1.9, "kinetic_energy_and_motion": "Se 60%, Mo 21%, S 19%; stretches Mo–Se"}, {"frequency_cm-1": 357, "symmetry": "E", "allowed_in": "Raman and infrared", "gruneisen_parameter": 0.23, "slope_cm-1_per_GPa": 2.0, "kinetic_energy_and_motion": "S 57%, Mo 39%; stretches Mo–S"}, {"frequency_cm-1": 378, "symmetry": "E", "allowed_in": "Raman and infrared", "gruneisen_parameter": 0.23, "slope_cm-1_per_GPa": 2.1, "kinetic_energy_and_motion": "S 60%, Mo 40%; stretches Mo–S"}, {"frequency_cm-1": 411, "symmetry": "A1", "allowed_in": "Raman and infrared", "gruneisen_parameter": 0.27, "slope_cm-1_per_GPa": 2.7, "kinetic_energy_and_motion": "S 100%; stretches Mo–S"}, {"frequency_cm-1": 447, "symmetry": "A1", "allowed_in": "Raman and infrared", "gruneisen_parameter": 0.24, "slope_cm-1_per_GPa": 2.6, "kinetic_energy_and_motion": "S 66%, Mo 33%; stretches Mo–S"}, {"frequency_cm-1": 466, "symmetry": "A1", "allowed_in": "Raman and infrared", "gruneisen_parameter": 0.23, "slope_cm-1_per_GPa": 2.6, "kinetic_energy_and_motion": "S 61%, Mo 39%; stretches Mo–S"}], "bulk_modulus_GPa": 41, "percent_change_of_axes_for_1_percent_of_volume": {"a": 0.11, "c": 0.78}}, "structure": {"cell": {"a": 3.205, "c": 12.595}, "sites": [["Mo", "1a", 0, 0, 0], ["Mo", "1b", "1/3", "2/3", 0.4899], ["Se", "1a", 0, 0, 0.6252], ["S", "1a", 0, 0, 0.3682], ["S", "1b", "1/3", "2/3", 0.1228], ["S", "1b", "1/3", "2/3", 0.8773]], "relaxed_in": "r²SCAN+rVV10", "starting_structure": "a calculated one from the Materials Project"}, "ground_state": {"method": "r²SCAN+rVV10", "program": "dft", "energy_above_hull_meV_per_atom": 7, "magnetic_order": "none"}, "notes_on_the_results": {"notes": ["A separate calculation of its harmonic spectrum, by frozen waves, found no imaginary mode at its own wavevectors.", "The remaining notes are on the crystal's structure and ground state.", "An estimate puts this formula's other structure higher. It rests on a stored DFT result in the DFT code's r²SCAN, shifted by a fit to the scale of the DFT code's r²SCAN+rVV10. Only the shift depends on a structure that a learned potential relaxed.", "At its size, the gap in r²SCAN+rVV10 is typically 20 to 40% too narrow, by our tests, and can be under half the real one."]}, "run_times": {"this_property": ["r²SCAN+rVV10 relaxation in a fixed cell, 5 runs (6 atoms, 432 k-points): from 5 s (1 step) to 11 s (4 steps) on 16 vCPUs (AMD EPYC), summing to 38 s.", "r²SCAN+rVV10 finite-difference Γ-point phonons with their ground state, 4 runs (6 atoms): from 32 s (225 k-points) to 1.9 min (900 k-points) on 16 vCPUs (AMD EPYC), summing to 4.9 min.", "Together these used 88 vCPU-minutes."]}}